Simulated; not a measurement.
{"formula": "MgHg3Te4", "space_group": "P-43m", "property": "core-level binding energy in X-ray photoemission", "of": {"line": "Hg 4f7/2"}, "method": {"name": "HSE06 without the valence electrons' spin–orbit coupling, with a core electron taken out of one atom in a supercell of 32 atoms, and the valence electrons relaxed (ΔSCF)", "program": "dft", "known_error": "In our tests without moments, this calculation in HSE06 put 15 measured lines of elements past Ti too low by 0.4 to 2.8 eV, so only differences between one element's crystals should be set against measurements."}, "notes": ["The hole leaves the supercell charged. The DFT code adds 0.19 eV for its periodic images, with the electrons' permittivity of 10.7 that it gives in r²SCAN.", "Counted from the valence band's top, an energy tells as much of that top as of the atom's charge, and a spectrum that is counted from the Fermi level would lie higher.", "If the valence band's top is mainly of the p states of Te, spin–orbit coupling would raise it, and the energy with it, by tenths of an eV.", "The energies are the calculation's own, with no measured line to set their scale. In the supercell, the DFT code's search for a lower state of the electrons was off. Satellites, vibrations and surfaces are left out.", "The remaining notes are on the crystal's structure and ground state.", "The ground state's two gaps alone don't show whether spin–orbit coupling has inverted the bands.", "With spin–orbit coupling a gap in r²SCAN+rVV10 is usually too narrow, unless the bands are inverted, so it needn't be nearer the real one than the gap without."], "caution": "The crystal's structure or ground state is in some doubt; see the notes after the results.", "structure": {"cell": {"a": 6.504}, "sites": [["Mg", "1a", 0, 0, 0], ["Hg", "3c", 0, 0.5, 0.5], ["Te", "4e", 0.2473, 0.2473, 0.2473]], "relaxed_in": "r²SCAN+rVV10", "starting_structure": "a calculated one, made by putting other elements into a structure from the Materials Project or the Crystallography Open Database and relaxing it with the learned potential PET-OMat"}, "values": {"binding_energy_from_the_valence_band_top_eV": 98.45, "counted_from": "the valence band's top"}, "ground_state": {"method": "r²SCAN+rVV10", "program": "dft", "energy_above_hull_meV_per_atom": 13, "magnetic_order": "none"}, "notes_on_the_results": {"notes": ["The same calculation in plain r²SCAN gives 99.71 eV. Part of that difference is the core's own, and alike in all of the element's crystals.", "The remaining notes are on the crystal's structure and ground state.", "In r²SCAN+rVV10, a gap as narrow as this crystal's is often half the real one, or less."]}, "run_times": {"this_property": ["HSE06 single point (8 atoms, 32 k-points): 21 s on 16 vCPUs (AMD EPYC).", "r²SCAN DFPT permittivity and Born charges with their ground state (8 atoms, 128 k-points, further k-points of its own for the field's response): 3.0 min on 4 vCPUs (Intel Xeon Platinum 8488C).", "pydefect, image-charge correction: 2 s on 4 vCPUs (AMD EPYC).", "HSE06 ΔSCF core-level binding energy from a ground state and a spin-polarised core-hole run (32 atoms, 2×2×2 k-mesh): 15 min on 32 vCPUs (AMD EPYC).", "r²SCAN+rVV10 single point (8 atoms, 32 k-points): 7 s on 4 vCPUs (AMD EPYC).", "r²SCAN single point (8 atoms, 32 k-points): 7 s on 4 vCPUs (AMD EPYC).", "r²SCAN ΔSCF core-level binding energy from a ground state and a spin-polarised core-hole run (32 atoms, 2×2×2 k-mesh): 46 s on 16 vCPUs (AMD EPYC).", "Together these used 8.3 vCPU-hours."]}}